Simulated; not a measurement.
{"formula": "In3Al2F9", "space_group": "R-3c", "property": "effective masses", "method": {"name": "r²SCAN without spin–orbit coupling or phonons, as the bare bands' conductivity masses, averaged over each edge's carriers at 300 K", "program": "The DFT code and BoltzTraP2 26.3.1", "known_error": "We have no test on bands as narrow as its holes', whose masses depend strongly on the functional, and whose real carriers often hop as small polarons, while in our tests the electrons' masses of 12 semiconductors were 8% off HSE06's."}, "notes": ["A carrier's mass is the harmonic mean over directions.", "The distance to the next band is the least at one k-point, among the states within 0.1 eV of the edge.", "Spin–orbit coupling on its heavy atoms can change the masses markedly.", "Coordinates of k are in the reciprocal axes of the conventional cell.", "The remaining notes are on the crystal's structure and ground state.", "The gap of a halide in r²SCAN is typically 25 to 35% too narrow, by our tests."], "structure": {"cell": {"a": 10.413, "c": 14.195}, "sites": [["In", "18e", 0.3764, 0, 0.25], ["Al", "12c", 0, 0, 0.1564], ["F", "18e", 0.8693, 0, 0.25], ["F", "36f", 0.0105, 0.1516, 0.096]], "relaxed_in": "r²SCAN", "starting_structure": "a calculated one from the Alexandria database"}, "values": {"electron_mass_mₑ": 0.89, "electron_masses_by_direction_mₑ": {"in the ab plane": 0.89, "along c": 0.9}, "electron_density_of_states_mass_mₑ": 1.8, "effective_density_of_conduction_states_at_300_K_per_cm3": 5.9e+19, "conduction_bottom_at": "near k = (0, 0, 1)", "distance_to_the_next_conduction_band_eV": 0.0, "hole_mass_mₑ": 3.9, "hole_masses_by_direction_mₑ": {"in the ab plane": 3.1, "along c": 7.9}, "hole_density_of_states_mass_mₑ": 6.5, "effective_density_of_valence_states_at_300_K_per_cm3": 4.1e+20, "valence_top_at": "Γ", "distance_to_the_next_valence_band_eV": 0.0}, "ground_state": {"method": "r²SCAN", "program": "dft", "energy_above_hull_meV_per_atom": 95, "magnetic_order": "none"}, "notes_on_the_results": {"notes": ["Two bands meet at the valence top, to within 5 meV."]}, "run_times": {"this_property": ["r²SCAN single point with band energies, 6 runs (28 atoms, 3×3×3 k-mesh): from 8 s (bands at 19 k-points) to 43 s (bands at 320 k-points) on 16 vCPUs (AMD EPYC), summing to 2.8 min.", "r²SCAN single point with band energies (28 atoms, 3×3×3 k-mesh, bands at 1 k-point): 12 s on 4 vCPUs (AMD EPYC).", "BoltzTraP2, band interpolation and Boltzmann transport (28 atoms, 9 bands, 621 irreducible k-points): 13 s on 4 vCPUs (AMD EPYC).", "Together these used 46 vCPU-minutes."]}}